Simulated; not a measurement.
{"formula": "SrZnO2", "space_group": "Pnma", "property": "point defect", "of": {"defect": "Li on Zn's site"}, "method": {"name": "HSE06 supercell at one k-point, with the atoms relaxed from where r²SCAN left them after a search in PBEsol, and corrected for its size, with r²SCAN's changes of energy in a larger supercell of 192 atoms", "program": "VASP 6.6.1, with our DFT code for the band gap and the permittivities, and pydefect 0.10.1 for the correction", "known_error": "Only two deep acceptors' levels were checked, which were 0.06 and 0.13 eV deeper than measured; it binds localised holes less deeply than our study in r²SCAN, by up to 2 eV in the widest gaps; those tests had no larger supercell and no relaxation in the hybrid."}, "notes": ["Charges from +1 to −1 were calculated, in a supercell of 96 atoms whose images lie 11.6 Å apart. There, at one mean-value k-point, away from Γ, VASP relaxed 15 defect structures with PBEsol, and then, with r²SCAN, the best at each charge that the defect held. A relaxation stops, often at its first step in the second functional, once it is predicted to gain under 4 meV more in the first or 8 meV in the second, and that gain is counted. One that runs out of steps may have up to 50 meV left. The size correction (after Kumagai and Oba) uses a static permittivity of 12.0 to 15.2 by axis.", "This Li has no valence electron left to give once the defect's charge is −1, so at +1 the further holes are on the host's atoms. Only the nearest neighbours are listed, so longer bonds may be left out.", "The remaining notes are on the crystal's structure and ground state.", "The gap in r²SCAN is typically 20 to 30% too narrow, by our tests."], "caution": "Some of these results are doubtful; see the notes after them.", "structure": {"cell": {"a": 5.818, "b": 3.337, "c": 11.331}, "sites": [["Sr", "4c", 0.1924, 0.25, 0.131], ["Zn", "4c", 0.2934, 0.25, 0.8688], ["O", "4c", 0.0489, 0.25, 0.7418], ["O", "4c", 0.2619, 0.25, 0.4585]], "relaxed_in": "r²SCAN", "starting_structure": "a measured one from the Crystallography Open Database"}, "values": {"host_band_gap_eV": 3.85, "stable_charges": null, "transition_levels": [{"charges": "+1/-1", "above_valence_band_eV": null, "below_conduction_band_eV": null}]}, "ground_state": {"method": "r²SCAN", "program": "our DFT code", "energy_above_hull_meV_per_atom": 0, "magnetic_order": "none"}, "notes_on_the_results": {"notes": ["VASP then relaxed the perfect cell and four of the defect's structures in HSE06, on the same lattice. The perfect cell's atoms moved by up to 0.03 Å, which gained 0.03 eV, and the defect's structures were given the same moves beforehand. The valence-band top is the perfect cell's highest level, moved by r²SCAN's step from its k-point to the true top, and the gap of 3.8 eV is HSE06's by our DFT code.", "With r²SCAN, VASP also relaxed the states that are stable or nearly so in a larger supercell, of 192 atoms whose images lie 15.1 Å apart, and corrected them likewise. That changed their energies by 0.00 eV at 0 and −0.02 eV at −1. HSE06 wasn't run in that cell, and its energies at those charges are given the same changes.", "As the Fermi level rises through the gap, the defect's charge seems to go from +1 to −1. (+1/−1) isn't settled: at a charge of 0, the study in r²SCAN, with self-interaction taken out, traps its hole, and the hybrid binds it less than that study does, and by under 0.6 eV if at all, starting from a structure from that study. Whatever that state's energy, the charges +1 and −1 cross 0.36 eV above the valence-band top and 3.48 eV below the conduction-band bottom, so the acceptor level is at least that deep. The charge of +1 may not be stable at all, since the state at a charge of 0 may lie lower.", "Counting from the valence-band top, the study from r²SCAN's energies, in the same gap, has (0/−1) at 0.76 eV. That study's energy at a charge of 0 isn't plain r²SCAN's, whose self-interaction tends to spread a carrier. The trapped hole's energy is taken from its orbital, as calculated in the same structure without that carrier.", "At a charge of −1, it has 4 O at 1.94 to 2.08 Å, where Zn had 4 O at 1.95 to 2.03 Å. At a charge of +1, it has 4 O at 1.79 to 2.17 Å, where Zn had 4 O at 1.95 to 2.03 Å, and lies 0.4 Å off the site, and one O atom has moved 1.1 Å off its site, and two O have formed a bond of 1.51 Å.", "The defect's own relaxation in HSE06 gained 0.04 eV at +1 and 0.00 eV at −1. With self-interaction taken out, the study in r²SCAN traps a hole 0.76 eV from the valence-band top, at a charge of 0. Methods can differ by half an eV or more on such a carrier, even on one structure.", "These further numbers aren't settled. A state at a charge of 0 isn't counted, since a carrier is bound less than in r²SCAN with its self-interaction taken out. If it is counted, then by HSE06's own states, at +1, 0 and −1, the metastable (0/−1) lies 0.35 eV above the valence-band top.", "No starting structure put a second hole into the first one's distortion, so a state with two may lie lower than any here, which would deepen its level or add one.", "HSE06 often makes so wide a gap too narrow, by a few tenths of an eV or, in the widest, by over 2 eV, so levels may lie further from one edge or both than is given, and one just inside the true gap may be missed.", "The remaining notes are on the crystal's structure and ground state.", "Learned potentials relaxed some other structures of this formula and put them higher, and DFT didn't calculate them, so one may still be lower."]}, "run_times": {"this_property": ["Our DFT code, r²SCAN single point (16 atoms, 40 k-points): 11 s on 4 vCPUs (Intel Xeon 6975P-C).", "Our DFT code, HSE06 single point with band energies (16 atoms, 40 k-points, bands at 3 k-points): 47 s on 16 vCPUs (AMD EPYC 9R45).", "Our DFT code, r²SCAN single point with band energies (16 atoms, 135 k-points, bands at 4 k-points): 17 s on 4 vCPUs (Intel Xeon 6975P-C).", "Our DFT code, r²SCAN DFPT Γ-point phonons, permittivity and Born charges with their ground state (16 atoms, 64 k-points, further k-points of its own for the field's response): 5 s on one H100 GPU.", "pydefect, finite-size charge corrections, 26 runs: 2 to 4 s each on 4 vCPUs, summing to 62 s.", "Its runs, timed or not, include those on the perfect crystal, and the semilocal search for the defect's structures."]}}